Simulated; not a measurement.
{"formula": "La2SeS", "space_group": "P4/mmm", "property": "Bader charges", "method": {"name": "r²SCAN+rVV10, with Bader's analysis of the density", "program": "our DFT code", "known_error": "In our tests on over 100 crystals, our DFT code's and VASP's mean charges of an element differed by 0.01 e in the median, and by about 0.3 e at most, in perchlorates, where our DFT code's match a calculation with all the electrons."}, "notes": ["A Bader charge is not an oxidation state: in a salt it's usually smaller, and in an alloy it also counts how the atoms share the space.", "Our own script averages the atoms' charges, and gives any maximum of the density on a bond between two like atoms of a non-metal or metalloid to those atoms.", "Electrons between the atoms, as in an electride, count as an atom's unless the density has a maximum there."], "values": {"mean_charges_e": {"La": 1.56, "Se": -1.54, "S": -1.57}, "mean_basin_volumes_Å3": {"La": 23.1, "Se": 31.4, "S": 29.3}}, "structure": {"cell": {"a": 4.227, "c": 5.977}, "sites": [["La", "1a", 0, 0, 0], ["La", "1d", 0.5, 0.5, 0.5], ["Se", "1b", 0, 0, 0.5], ["S", "1c", 0.5, 0.5, 0]], "relaxed_in": "r²SCAN+rVV10", "starting_structure": "a calculated one from the Open Quantum Materials Database"}, "ground_state": {"method": "r²SCAN+rVV10", "program": "our DFT code", "energy_above_hull_meV_per_atom": 22, "magnetic_order": "none"}, "notes_on_the_results": {"notes": ["The remaining notes are on the crystal's structure and ground state.", "The crystal lies 22 meV per atom above another structure of this formula, one from Alexandria in space group R-3m."]}, "run_times": {"this_property": ["Our DFT code, r²SCAN+rVV10 single point with Bader charges (4 atoms, 1,936 k-points): 33 s on 4 vCPUs (Intel Xeon)."]}}